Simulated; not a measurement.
{"material": "amorphous Sc₀.₆Ca₀.₄O₁.₃ on 4H-SiC", "family": "amorphous insulators on GaN and silicon carbide", "design": {"channel": "4H-SiC", "host": "Sc", "guest": "Ca", "share": 0.4, "nitrogen": 0}, "what": "one cell of amorphous Sc₀.₆Ca₀.₄O₁.₃", "formula": "Ca19Sc28O61", "method": "Quenched from the melt with the learned potential PET-MAD, which also gave the vibrations, and relaxed with its cell in r²SCAN (our DFT code). The gap with vibrations is from one snapshot, so its difference from the gap at rest is noisy. A gap is at Γ. It passes over one filled level for every 20 anions, and up to as many empty ones that are spread over fewer than ten atoms. Our DFT code is version 0.2.0, and VASP is version 6.6.1, in our patched build r10. PET-MAD gives forces in two ways, as the gradient of its energy and by a quicker direct prediction, which needn't agree with it. This cell was quenched with the gradient, and the glasses in the method's own check against measurements with the direct forces. The optical permittivity is from r²SCAN in VASP.", "check_against_measurements": {"summary": "Barriers for holes were compared with 18 photoemission values from three groups, mostly of simple oxides on GaN. A change of insulator within one group's values was 0.63 eV off, against 1.03 eV for predicting no change, but among the metal oxides alone it was hardly better than predicting no change. Barriers for electrons failed the same check (1.6 eV off, no better than no change), and oxynitrides, the interface's own dipole and the other properties are unchecked.", "properties": {"barrier for holes": {"bar": "missed, with an error in a change of 0.63 eV, where 0.5 was allowed and predicting no change gives 1.03", "least_change_taken_as_resolved": "0.65 eV"}}, "failed": {"barrier for electrons": "an error in a change of 1.63 eV, against a bar of 0.50 and 1.60 for predicting no change"}}, "known_limit": "Against 12 measured cases on GaN and SiC, ten of this method's conduction edges were within about 0.8 eV, as often high as low. MgO's was about 3 eV too low, and that of an oxide of Al and Ti 1.5 eV too high. So a change in the barrier for electrons between insulators was no better than predicting none.", "caveats": ["By our own rule, a cell is partly crystallised if its cations' strongest Bragg peak is over half a perfect crystal's. Glassy ones have 0.15 to 0.4 of it, and some lie between.", "The hybrid's gaps of these glasses can miss those of real films by about 2 eV either way. Silica's is 9.9 eV against a measured 8.9 (Afanas'ev and Stesmans, 2000), and MgO's barriers on GaN are 2.3 eV for holes and 0.1 for electrons, against a measured 1.2 and 2.8 (Supardan and colleagues, 2019)."], "quench_ps": 13.8, "partly_crystallised": false, "density_g_cm3": 3.255, "optical_permittivity_zz": 3.648, "gap_ev": {"r2scan": 4.053, "hse06": 5.05, "dielectric_dependent_pbe0": 6.0, "dielectric_dependent_pbe0_with_vibrations": 5.66}, "cations": {"Ca": {"anions_around": 5.737, "median_bond_angstrom": 2.361}, "Sc": {"anions_around": 5.321, "median_bond_angstrom": 2.068}}, "largest_force_left_ev_angstrom": 0.017, "structure_from_learned_potential": {"lattice_angstrom": [[11.501, 0.0, 0.0], [0.0, 11.501, 0.0], [0.0, 0.0, 11.501]], "sites_fractional": [["O", 0.8864, 0.9822, 0.1172], ["Ca", 0.4686, 0.6055, 0.9285], ["O", 0.6449, 0.4594, 0.9057], ["O", 0.9403, 0.706, 0.5037], ["Sc", 0.5312, 0.3726, 0.7809], ["Ca", 0.043, 0.349, 0.2033], ["O", 0.1297, 0.5009, 0.4305], ["Sc", 0.969, 0.0005, 0.7304], ["Ca", 0.9631, 0.6859, 0.6983], ["O", 0.6279, 0.5375, 0.2116], ["O", 0.7003, 0.1174, 0.4308], ["Sc", 0.7184, 0.4199, 0.3024], ["Sc", 0.4396, 0.1634, 0.9593], ["Sc", 0.6672, 0.7012, 0.1651], ["O", 0.6912, 0.3428, 0.6928], ["O", 0.523, 0.7719, 0.2223], ["Ca", 0.465, 0.8958, 0.681], ["Ca", 0.5696, 0.1838, 0.2782], ["O", 0.2792, 0.95, 0.7493], ["O", 0.201, 0.2865, 0.1031], ["O", 0.1611, 0.7842, 0.4446], ["O", 0.9107, 0.2827, 0.526], ["O", 0.5021, 0.9981, 0.2966], ["O", 0.5816, 0.3469, 0.3929], ["O", 0.1407, 0.3522, 0.8753], ["Ca", 0.9786, 0.8575, 0.9585], ["Sc", 0.8922, 0.8345, 0.2086], ["O", 0.4371, 0.7839, 0.851], ["O", 0.1646, 0.0562, 0.0846], ["O", 0.4131, 0.3524, 0.9191], ["O", 0.061, 0.0428, 0.8697], ["O", 0.1037, 0.1826, 0.3036], ["O", 0.7095, 0.2763, 0.1727], ["Sc", 0.3785, 0.0436, 0.414], ["Sc", 0.7904, 0.3782, 0.8539], ["Sc", 0.2233, 0.6252, 0.5128], ["Sc", 0.5504, 0.8791, 0.9411], ["O", 0.1014, 0.5108, 0.0744], ["O", 0.887, 0.4734, 0.9628], ["O", 0.794, 0.2189, 0.9122], ["Sc", 0.0284, 0.0692, 0.1886], ["O", 0.0584, 0.8569, 0.6566], ["Ca", 0.325, 0.1469, 0.6845], ["Sc", 0.2794, 0.1638, 0.1971], ["O", 0.2356, 0.0362, 0.5162], ["O", 0.5987, 0.8047, 0.5615], ["O", 0.6541, 0.0503, 0.9998], ["O", 0.8164, 0.9131, 0.5266], ["Sc", 0.0422, 0.4976, 0.8789], ["Ca", 0.7667, 0.6497, 0.8914], ["O", 0.9686, 0.203, 0.0902], ["Sc", 0.8385, 0.1137, 0.529], ["Sc", 0.1652, 0.8331, 0.282], ["Ca", 0.2539, 0.7228, 0.7959], ["O", 0.2756, 0.9713, 0.2756], ["O", 0.7599, 0.7826, 0.3024], ["Sc", 0.1221, 0.1593, 0.4768], ["Sc", 0.4109, 0.8966, 0.1851], ["O", 0.0035, 0.0523, 0.5497], ["Ca", 0.5839, 0.2153, 0.5637], ["O", 0.8039, 0.082, 0.6955], ["O", 0.7866, 0.5039, 0.4487], ["Sc", 0.2736, 0.4197, 0.0172], ["Sc", 0.7378, 0.8602, 0.6813], ["O", 0.8905, 0.4801, 0.2262], ["O", 0.6218, 0.9331, 0.7909], ["O", 0.2869, 0.7459, 0.1878], ["Sc", 0.8107, 0.4072, 0.5893], ["Ca", 0.9764, 0.5862, 0.3639], ["O", 0.4689, 0.0548, 0.5613], ["O", 0.4301, 0.318, 0.6415], ["Ca", 0.7509, 0.6922, 0.4875], ["O", 0.1578, 0.5668, 0.6751], ["O", 0.4377, 0.2138, 0.1242], ["O", 0.8732, 0.8737, 0.7994], ["Ca", 0.287, 0.4267, 0.7481], ["Ca", 0.5537, 0.3909, 0.0804], ["Sc", 0.6866, 0.0973, 0.8338], ["Ca", 0.49, 0.6407, 0.6012], ["Ca", 0.0653, 0.407, 0.5902], ["Ca", 0.4253, 0.6089, 0.2647], ["O", 0.5376, 0.1802, 0.8107], ["O", 0.0103, 0.926, 0.3129], ["O", 0.1966, 0.2722, 0.5831], ["Sc", 0.2156, 0.8879, 0.5981], ["Ca", 0.6464, 0.9265, 0.4072], ["O", 0.4094, 0.9714, 0.0184], ["O", 0.2815, 0.146, 0.8933], ["Sc", 0.7905, 0.1529, 0.0715], ["O", 0.3916, 0.5057, 0.1077], ["O", 0.916, 0.4568, 0.7277], ["O", 0.1761, 0.8165, 0.9626], ["O", 0.4554, 0.5291, 0.7501], ["Ca", 0.3765, 0.367, 0.4578], ["Sc", 0.1143, 0.1947, 0.9636], ["O", 0.7617, 0.6871, 0.6961], ["O", 0.2561, 0.5752, 0.9205], ["O", 0.3265, 0.7538, 0.6106], ["Sc", 0.2432, 0.9737, 0.9229], ["O", 0.354, 0.2008, 0.3545], ["O", 0.9976, 0.6643, 0.899], ["Sc", 0.9812, 0.871, 0.4873], ["Sc", 0.1871, 0.6732, 0.06], ["Sc", 0.9372, 0.5794, 0.0944], ["O", 0.3773, 0.5658, 0.4558], ["O", 0.6168, 0.7282, 0.996], ["O", 0.8322, 0.7217, 0.0801], ["O", 0.041, 0.722, 0.188]]}, "structure_after_r2scan": {"lattice_angstrom": [[11.711, -0.377, 0.19], [-0.377, 11.49, 0.029], [0.19, 0.029, 11.375]], "sites_fractional": [["O", 0.9064, 0.9511, 0.1142], ["Ca", 0.4726, 0.6046, 0.9246], ["O", 0.6473, 0.459, 0.9062], ["O", 0.9342, 0.7199, 0.4831], ["Sc", 0.5337, 0.3743, 0.782], ["Ca", 0.043, 0.3431, 0.2078], ["O", 0.1173, 0.4977, 0.441], ["Sc", 0.9648, 0.004, 0.7317], ["Ca", 0.9584, 0.6875, 0.6834], ["O", 0.6225, 0.5476, 0.2114], ["O", 0.7067, 0.121, 0.4315], ["Sc", 0.7128, 0.428, 0.2971], ["Sc", 0.4287, 0.1728, 0.9617], ["Sc", 0.6693, 0.7084, 0.1472], ["O", 0.6898, 0.3479, 0.691], ["O", 0.52, 0.7889, 0.1511], ["Ca", 0.465, 0.8963, 0.6914], ["Ca", 0.5744, 0.178, 0.2719], ["O", 0.2789, 0.939, 0.756], ["O", 0.1995, 0.2855, 0.1035], ["O", 0.17, 0.7736, 0.4512], ["O", 0.895, 0.298, 0.5267], ["O", 0.4993, 0.9885, 0.3023], ["O", 0.5779, 0.3374, 0.3893], ["O", 0.138, 0.3527, 0.8739], ["Ca", 0.9831, 0.8516, 0.9553], ["Sc", 0.8976, 0.8172, 0.2177], ["O", 0.4352, 0.782, 0.8647], ["O", 0.1636, 0.0576, 0.0835], ["O", 0.4101, 0.3567, 0.9234], ["O", 0.0599, 0.0418, 0.8682], ["O", 0.1017, 0.1788, 0.3021], ["O", 0.702, 0.289, 0.1652], ["Sc", 0.3751, 0.0377, 0.4158], ["Sc", 0.7895, 0.385, 0.8489], ["Sc", 0.225, 0.6153, 0.5164], ["Sc", 0.5523, 0.8699, 0.9551], ["O", 0.1009, 0.5083, 0.0817], ["O", 0.8942, 0.4762, 0.9537], ["O", 0.7992, 0.2275, 0.9074], ["Sc", 0.0245, 0.0601, 0.1861], ["O", 0.0513, 0.8666, 0.6509], ["Ca", 0.3219, 0.1388, 0.6829], ["Sc", 0.2693, 0.1636, 0.2027], ["O", 0.2325, 0.0239, 0.5224], ["O", 0.5978, 0.808, 0.568], ["O", 0.6717, 0.0502, 0.013], ["O", 0.8162, 0.9185, 0.5289], ["Sc", 0.0525, 0.5056, 0.8618], ["Ca", 0.7805, 0.648, 0.8845], ["O", 0.9658, 0.1957, 0.0944], ["Sc", 0.8422, 0.1247, 0.533], ["Sc", 0.1639, 0.8293, 0.2898], ["Ca", 0.2518, 0.7234, 0.8076], ["O", 0.2725, 0.976, 0.2732], ["O", 0.7415, 0.7905, 0.2939], ["Sc", 0.1473, 0.1573, 0.4694], ["Sc", 0.4046, 0.9059, 0.1765], ["O", 0.0043, 0.0717, 0.5482], ["Ca", 0.5883, 0.2157, 0.5623], ["O", 0.8073, 0.0821, 0.702], ["O", 0.7757, 0.5139, 0.4421], ["Sc", 0.2699, 0.4245, 0.0184], ["Sc", 0.7345, 0.8589, 0.6873], ["O", 0.8883, 0.4658, 0.2299], ["O", 0.6206, 0.9349, 0.7984], ["O", 0.2892, 0.748, 0.2002], ["Sc", 0.8064, 0.4243, 0.5857], ["Ca", 0.9753, 0.5788, 0.3676], ["O", 0.4653, 0.053, 0.5615], ["O", 0.4363, 0.3082, 0.6447], ["Ca", 0.7476, 0.701, 0.4807], ["O", 0.1589, 0.5527, 0.6849], ["O", 0.4333, 0.2134, 0.1341], ["O", 0.8693, 0.8684, 0.801], ["Ca", 0.2901, 0.4133, 0.7439], ["Ca", 0.5458, 0.3963, 0.0836], ["Sc", 0.6873, 0.0985, 0.8422], ["Ca", 0.4842, 0.6427, 0.5981], ["Ca", 0.0608, 0.3891, 0.5981], ["Ca", 0.4263, 0.6223, 0.2577], ["O", 0.545, 0.1855, 0.8283], ["O", 0.0165, 0.922, 0.3149], ["O", 0.2044, 0.2734, 0.5857], ["Sc", 0.2143, 0.8747, 0.6034], ["Ca", 0.6472, 0.9335, 0.4126], ["O", 0.4055, 0.9842, 0.0128], ["O", 0.278, 0.1497, 0.8863], ["Sc", 0.7907, 0.173, 0.0695], ["O", 0.3886, 0.51, 0.1113], ["O", 0.9152, 0.4695, 0.7189], ["O", 0.178, 0.816, 0.9794], ["O", 0.4598, 0.5249, 0.7463], ["Ca", 0.3899, 0.3625, 0.4598], ["Sc", 0.1157, 0.1936, 0.9599], ["O", 0.7625, 0.6848, 0.6857], ["O", 0.2562, 0.5772, 0.9268], ["O", 0.3261, 0.7463, 0.6175], ["Sc", 0.2434, 0.9747, 0.9294], ["O", 0.3297, 0.194, 0.3703], ["O", 0.0135, 0.6694, 0.8766], ["Sc", 0.978, 0.8882, 0.4887], ["Sc", 0.1908, 0.6713, 0.0729], ["Sc", 0.939, 0.5655, 0.096], ["O", 0.3755, 0.5611, 0.4521], ["O", 0.6364, 0.7237, 0.9708], ["O", 0.84, 0.7052, 0.0833], ["O", 0.0439, 0.7109, 0.1977]]}, "run_times": ["r²SCAN and HSE06 on the channel's crystal in our DFT code (8 atoms): 8 s on 16 vCPUs (Intel Xeon).", "melt and quench of the insulator on the channel with PET-MAD, 10 runs (279 atoms): 805 to 2,289 s each on 16 vCPUs (AMD EPYC, Intel Xeon).", "r²SCAN relaxation of the stack in our DFT code, 10 runs (375 atoms): 198 to 532 s each on 16 vCPUs (AMD EPYC, Intel Xeon).", "melt, quench and vibrations of the glass with PET-MAD, on its energy's gradient, 6 runs (108 atoms): 2,335 to 2,747 s each on 4 vCPUs (Intel Xeon).", "r²SCAN relaxation of the glass in our DFT code, 6 runs (108 atoms): 137 to 503 s each on 16 vCPUs (AMD EPYC, Intel Xeon).", "levels of the glass in our DFT code, once with HSE06 and twice with dielectric-dependent PBE0, 6 runs (108 atoms): 348 to 653 s each on 16 vCPUs (AMD EPYC, Intel Xeon)."]}